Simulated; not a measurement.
{"series": "dissociative adsorption, as the cover of the other sites changes (reaction: SnH₄(g) → SnH₃* + H*; crystal: Si; face: (001)-2×1; at neighbouring atoms of two dimers in one row (bare Si and bare Si))", "what_changes": "the cover of the other sites", "about": "These values are gathered from the members' own records, and the series may have further members that aren't given here. A pair of members is compared in the methods that have both. The methods disagree on it if two put it in opposite orders, each by more than any stated margin, and it's otherwise too close to tell if one is within that margin. Signs are counted likewise. A percentage is null where the mean size is within the margin. Agreement between methods doesn't show that they're right.", "quantities": [{"quantity": "the adsorption energy, in eV", "methods_and_checks": ["Plane-wave PAW DFT on slabs in the DFT code, with no zero-point terms. A learned potential proposed the structures, r²SCAN+rVV10 converged them, and any other method is a single point on those. This sort of step missed our check against measurements. Against 3 measured activation energies of hydrides' and HCl's sticking on Si(001) and Ge(001), with zero-point terms added and the lowest of our mechanisms for each, r²SCAN+rVV10 was off by 0.33 eV on average (98% of their mean size), and too low in each. On the same structures the error was 0.26 eV (77%) in HSE06-D3(BJ), 0.21 eV (62%) in rev-vdW-DF2, 0.19 eV (57%) in RPBE. An apparent activation energy of sticking is only a rough measure of the saddle's energy from the gas. RPBE has no dispersion term, so can put a state that dispersion binds, as it does a large adsorbed molecule, far too high. The methods' agreement is therefore also counted without it."], "members": [{"member": "H", "r²SCAN+rVV10": -0.44, "HSE06-D3(BJ)": -0.62, "rev-vdW-DF2": -0.58, "RPBE": 0.06}, {"member": "none", "note": "Its own record lists a doubt.", "r²SCAN+rVV10": -0.7, "HSE06-D3(BJ)": -0.82, "rev-vdW-DF2": -0.62, "RPBE": -0.12}], "agreement": {"margin": 0.03, "all methods but RPBE": {"on_each_member's_sign": {"agree": 2, "disagree": 0}, "on_each_pair's_order": {"agree": 1, "disagree": 0}}, "all methods": {"on_each_member's_sign": {"agree": 1, "disagree": 1}, "on_each_pair's_order": {"agree": 1, "disagree": 0}}, "HSE06-D3(BJ) against r²SCAN+rVV10": {"on_each_member's_sign": {"agree": 2, "disagree": 0}, "on_each_pair's_order": {"agree": 1, "disagree": 0}, "mean_difference": -0.15, "mean_absolute_difference_as_percent_of_the_mean_size": 26.3, "mean_absolute_difference_in_changes_between_members_as_percent_of_their_mean_size": 23.1}, "rev-vdW-DF2 against r²SCAN+rVV10": {"on_each_member's_sign": {"agree": 2, "disagree": 0}, "on_each_pair's_order": {"agree": 1, "disagree": 0}, "mean_difference": -0.03, "mean_absolute_difference_as_percent_of_the_mean_size": 19.3, "mean_absolute_difference_in_changes_between_members_as_percent_of_their_mean_size": 84.6}, "RPBE against r²SCAN+rVV10": {"on_each_member's_sign": {"agree": 1, "disagree": 1}, "on_each_pair's_order": {"agree": 1, "disagree": 0}, "mean_difference": 0.54, "mean_absolute_difference_as_percent_of_the_mean_size": 94.7, "mean_absolute_difference_in_changes_between_members_as_percent_of_their_mean_size": 30.8}}}, {"quantity": "the reaction energy, in eV", "methods_and_checks": ["Plane-wave PAW DFT on slabs in the DFT code, with no zero-point terms. A learned potential proposed the structures, r²SCAN+rVV10 converged them, and any other method is a single point on those. This sort of step missed our check against measurements. Against 3 measured activation energies of hydrides' and HCl's sticking on Si(001) and Ge(001), with zero-point terms added and the lowest of our mechanisms for each, r²SCAN+rVV10 was off by 0.33 eV on average (98% of their mean size), and too low in each. On the same structures the error was 0.26 eV (77%) in HSE06-D3(BJ), 0.21 eV (62%) in rev-vdW-DF2, 0.19 eV (57%) in RPBE. An apparent activation energy of sticking is only a rough measure of the saddle's energy from the gas. RPBE has no dispersion term, so can put a state that dispersion binds, as it does a large adsorbed molecule, far too high. The methods' agreement is therefore also counted without it."], "members": [{"member": "H", "r²SCAN+rVV10": -2.79, "HSE06-D3(BJ)": -2.95, "rev-vdW-DF2": -2.75, "RPBE": -2.32}, {"member": "none", "note": "Its own record lists a doubt.", "r²SCAN+rVV10": -2.47, "HSE06-D3(BJ)": -2.5, "rev-vdW-DF2": -2.05, "RPBE": -1.63}], "agreement": {"margin": 0.03, "all methods but RPBE": {"on_each_member's_sign": {"agree": 2, "disagree": 0}, "on_each_pair's_order": {"agree": 1, "disagree": 0}}, "all methods": {"on_each_member's_sign": {"agree": 2, "disagree": 0}, "on_each_pair's_order": {"agree": 1, "disagree": 0}}, "HSE06-D3(BJ) against r²SCAN+rVV10": {"on_each_member's_sign": {"agree": 2, "disagree": 0}, "on_each_pair's_order": {"agree": 1, "disagree": 0}, "mean_difference": -0.095, "mean_absolute_difference_as_percent_of_the_mean_size": 3.6, "mean_absolute_difference_in_changes_between_members_as_percent_of_their_mean_size": 40.6}, "rev-vdW-DF2 against r²SCAN+rVV10": {"on_each_member's_sign": {"agree": 2, "disagree": 0}, "on_each_pair's_order": {"agree": 1, "disagree": 0}, "mean_difference": 0.23, "mean_absolute_difference_as_percent_of_the_mean_size": 8.7, "mean_absolute_difference_in_changes_between_members_as_percent_of_their_mean_size": 118.8}, "RPBE against r²SCAN+rVV10": {"on_each_member's_sign": {"agree": 2, "disagree": 0}, "on_each_pair's_order": {"agree": 1, "disagree": 0}, "mean_difference": 0.655, "mean_absolute_difference_as_percent_of_the_mean_size": 24.9, "mean_absolute_difference_in_changes_between_members_as_percent_of_their_mean_size": 115.6}}}]}